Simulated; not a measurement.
{"formula": "YGa", "space_group": "Cmcm", "property": "an error bar on a formation energy", "method": {"name": "BEEF-vdW's ensemble, starting from the crystal as relaxed in r²SCAN", "program": "VASP 6.6.1", "settings": {"compare": "elements"}, "run_in": "BEEF-vdW", "as_run": ["Energies in BEEF-vdW, by VASP. Each spread is one standard deviation over its ensemble of functionals, with the structures and densities held.", "The crystal was relaxed again in BEEF-vdW, from its ground state's magnetic order, and its volume grew by 1.5% and it lost its moments."], "by_quantity": ["formation energy: BEEF-vdW, with its ensemble's spread"], "in_general": "The crystal, its elements and competing phases are relaxed in BEEF-vdW, a trained functional with an ensemble of variants (Wellendorff et al., 2012). Of our 124 nonmagnetic compounds, 65% had a measured enthalpy within one spread. BEEF-vdW's formation enthalpies were 0.18 eV per atom too shallow for insulators, 0.12 for carbides, nitrides and borides, and about right for intermetallics. The spread misses errors that all variants share, as in NiO. VASP gives the energies, their parts, forces and stresses, and ASE makes the ensemble's members from the parts. Our own scripts step the structures to their minima, take differences between phases, and work out the members' spread and shares."}, "notes": ["Energies in BEEF-vdW, by VASP. Each spread is one standard deviation over its ensemble of functionals, with the structures and densities held.", "It wasn't set against any competing phase.", "All the ensemble's functionals are GGAs, so its spread leaves out what a U or exact exchange would do to d or f electrons with moments. Our 124 test compounds had no moments."], "structure": {"cell": {"a": 4.32, "b": 10.872, "c": 4.07}, "sites": [["Y", "4c", 0, 0.1394, 0.25], ["Ga", "4c", 0, 0.4261, 0.25]], "relaxed_in": "r²SCAN", "starting_structure": "a measured one from the Crystallography Open Database"}, "values": {"formation_energy_in_BEEF-vdW_in_eV_per_atom": -0.649, "spread_of_the_formation_energy_over_BEEF-vdW's_ensemble_in_eV_per_atom": 0.096}, "notes_on_the_results": {"notes": ["The crystal was relaxed again in BEEF-vdW, from its ground state's magnetic order, and its volume grew by 1.5% and it lost its moments.", "Formation energy: −0.649 eV per atom, with a spread of 0.096, from hcp Y (space group P6_3/mmc) and α-Ga (space group Cmce)."], "on_the_method": {"uncertainty_of_the_calculation": {"formation energy": "0.1 eV per atom"}}}, "run_times": {"this_calculation": ["VASP, BEEF-vdW single point (4 atoms, 75 k-points, spin-polarised, light settings): 50 s on 16 vCPUs (AMD EPYC).", "The learned potential PET-OMat, finite-difference Hessian to precondition DFT's relaxation, 4 runs (4 atoms): 7 to 13 s each on 4 vCPUs (Intel Xeon), summing to 35 s.", "VASP, BEEF-vdW relaxation, 4 runs (4 atoms): from 1.7 min (200 k-points, 4 steps) to 7.8 min (1,120 k-points, spin-polarised, 3 steps) on 16 vCPUs (AMD EPYC), summing to 21 min.", "VASP, BEEF-vdW single point with its error ensemble, 3 runs: from 35 s (2 atoms, 2,250 k-points) to 2.6 min (4 atoms, 1,440 k-points) on 16 vCPUs, summing to 5.4 min.", "Together these used 7.3 vCPU-hours."]}}